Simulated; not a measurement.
{"formula": "Ba4Te3F2", "space_group": "C2/m", "property": "Bader charges", "method": {"name": "r²SCAN+rVV10, with Bader's analysis of the density", "program": "our DFT code", "known_error": "In our tests on over 100 crystals, our DFT code's and VASP's mean charges of an element differed by 0.01 e in the median, and by about 0.3 e at most, in perchlorates, where our DFT code's match a calculation with all the electrons."}, "notes": ["Sites are numbered by element in the order of the structure's list, and are given only where an element's atoms differ by 0.05 e or more.", "A Bader charge is not an oxidation state: in a salt it's usually smaller, and in an alloy it also counts how the atoms share the space.", "Our own script averages the atoms' charges, and gives any maximum of the density on a bond between two like atoms of a non-metal or metalloid to those atoms.", "The values leave out spin–orbit coupling.", "The remaining notes are on the crystal's structure and ground state.", "The gap in r²SCAN+rVV10 is typically 20 to 30% too narrow, by our tests.", "With spin–orbit coupling a gap in r²SCAN+rVV10 is usually too narrow, so it needn't be nearer the real one than the gap without."], "values": {"mean_charges_e": {"Ba": 1.47, "Te": -1.39, "F": -0.87}, "charges_of_unlike_sites_e": {"Ba1": 1.55, "Ba2": 1.4}, "mean_basin_volumes_Å3": {"Ba": 28.0, "Te": 52.2, "F": 16.8}}, "structure": {"cell": {"a": 15.127, "b": 4.672, "c": 10.061, "beta": 121.83}, "sites": [["Ba", "4i", 0.1046, 0, 0.4085], ["Ba", "4i", 0.3155, 0, 0.8904], ["Te", "2a", 0, 0, 0], ["Te", "4i", 0.3791, 0, 0.2849], ["F", "4i", 0.3092, 0, 0.6217]], "relaxed_in": "r²SCAN+rVV10", "starting_structure": "a calculated one from the Alexandria database"}, "ground_state": {"method": "r²SCAN+rVV10", "program": "our DFT code", "energy_above_hull_meV_per_atom": 80, "magnetic_order": "none"}, "run_times": {"this_property": ["Our DFT code, r²SCAN+rVV10 single point with Bader charges (9 atoms, 135 k-points): 34 s on 4 vCPUs (AMD EPYC)."]}}